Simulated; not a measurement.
{"step": "Ti(cyclo[CCHCHCHCH])* → Ti* + cyclo[CCHCHCHCH]*", "face": "Ti₅Si₃(0001)", "about": "Part of a network of reactions for the thermal atomic layer deposition of Ti5Si3 on itself. The slab was cut from the crystal at rev-vdW-DF2's lattice (a = 7.444, c = 5.105 Å), and is 7.7 Å thick, with its lowest 53% of atoms held and Si and Ti outermost. In rev-vdW-DF2 it had the lowest surface energy of 13 endings of 3 low-index faces that aren't polar, each in its smallest cell, at chemical potentials midway between those of the film's equilibria with its two neighbouring solids. It's a magnet in rev-vdW-DF2, with up to 0.3 μB on an atom, and the learned potentials that proposed its structures take no spin. In rev-vdW-DF2's tests of this slab with Cl, CO and an adatom, a finer k-mesh than the energies' moved an energy of adsorption by up to 0.005 eV (0.2%), and more held layers by 0.08 eV (3.8%), where the percentages are of those energies' mean size. The moments lie in the slab's held underside, and the calculated crystal has none. They vary by a few μB a cell with the method and the k-mesh, at little cost in energy. r²SCAN+rVV10 would make the clean slab a stronger magnet, and 10 meV an atom lower than without spin, but that state isn't used.", "method": "Plane-wave PAW DFT in our DFT code. rev-vdW-DF2 made the structures and vibrations, from starts that learned potentials proposed, and r²SCAN+rVV10, optB88-vdW and RPBE are single points on those structures. optB88-vdW is close kin to rev-vdW-DF2, so their agreement shows little, and RPBE has no dispersion, so it binds large fragments too weakly. A star marks what is adsorbed. Each fragment is alone in its cell on a clean face, where a film that grows is crowded and rough. Energies are electronic, with no zero-point energy unless they say so. The slab is Ti54Si36, with its lowest 48 atoms held, in a cell of 1.44 nm² by 25 Å, with a dipole correction. Its k-mesh is 2×2 shifted for structures and 3×3 shifted for energies, which are extrapolated from a Gaussian smearing of 0.2 eV. Each energy had a search for lower electronic states. rev-vdW-DF2's also tested for a magnet, and the other methods have spin only where it found one. Wavenumbers are with the slab held still, so by the reduced mass the stretch of a bond to one of its atoms is too low, by up to about half where that atom is much the lighter. Reactants and products are each at their lowest found, and apart, from runs that aren't among those timed here. Atoms count as bonded within 1.22 times the sum of their covalent radii plus 0.1 Å, and hollows of different stacking aren't told apart.", "search": "The learned potential PET-MAD began 64 scans, and refined the lowest, which it also tried at 24 other places. Another learned potential climbed from 32 copies of the lowest tops. DFT tried 3 of the lowest paths, and a lower one may exist. Moves between sites and conformers are taken to be faster than the step. One calculator jumped between all these structures, which is the likely cause of any warning on its trajectory's energy.", "known_errors": ["Against 15 barriers of small molecules on Ru, Rh, Ir and NiAl, derived from measurements (three are those of functionals that match molecular beams, one of them RPBE), the mean absolute error was 0.41 eV (46% of the mean size) in rev-vdW-DF2, 0.50 (55%) in r²SCAN+rVV10, 0.35 (39%) in optB88-vdW and 0.16 (18%) in RPBE. On average rev-vdW-DF2 put the 7 from the gas 0.56 eV (77%) too low, the 5 splittings on the surface 0.29 eV (31%) too low and the 3 recombinations 0.28 eV (22%) too high. In rev-vdW-DF2, 29 differences between them of over 0.2 eV (0.87 on average) were 58% off, and 86% had the right sign. So rev-vdW-DF2 missed our pass mark (0.2 eV and 25%, with differences under 50% off and 85% right in sign). RPBE met it. Trends between faces are barely tested. No measured case had a halogen, a precursor or a large ligand, or was on Mo or a silicide.", "In all 26 whole reactions that were checked against tabulated enthalpies (of metal halides, carbonyls and RuO₄), all four methods put the way from the gaseous precursor to the film too far uphill, by a mean 1.6 to 1.9 eV a molecule (47% to 57% of the mean size). Their spread doesn't show this error, and how it's shared among the steps is unknown.", "A random 162 steps were searched again on PET-MAD alone, about three times as hard and from another seed. In rev-vdW-DF2 its top was over 0.1 eV lower (about 14% of a typical barrier) in 24, and that much higher in 11. Only 10 of the lower ones were converged saddles that lead to the products, and those were at most 0.5 eV lower.", "As a test of the program alone, VASP made r²SCAN+rVV10 single points on the same structures for 1099 steps of smaller fragments without spin. Its barriers differed from our DFT code's by a mean 0.004 eV (0.6% of their mean size), and by at most 0.03."], "outcome": "The top is a saddle that was converged on DFT's forces, with a negative curvature along its mode. DFT relaxations from its two sides gave the structures before and after it. Those could stop at 0.05 eV/Å, so either may be a shelf and no true minimum.", "top_above_the_reactants_eV": {"rev-vdW-DF2": 0.75, "r²SCAN+rVV10": 0.9, "optB88-vdW": 0.74, "RPBE": 0.95, "range": "0.21 eV, 25% of their mean size (0.16 eV without RPBE)"}, "reaction_energy_eV": {"rev-vdW-DF2": 0.32, "r²SCAN+rVV10": 0.43, "optB88-vdW": 0.36, "RPBE": 0.55, "range": "0.23 eV, 55% of their mean size (0.11 eV without RPBE)", "signs": "agree"}, "rates": {"about": "By transition-state theory, at kT/h over the highest in free energy of the top and the two sides, with no tunnelling, diffusion or count of equivalent paths. Where two fragments meet, a constant is per site, and is to be multiplied by both coverages. The adsorbate's atoms vibrate harmonically on a rigid slab, with imaginary modes and those under 50 cm⁻¹ raised to that, which understates the entropy of what is loosely bound.", "°C": [200, 300, 400], "forward": {"rev-vdW-DF2_zero_point_change_to_the_top_eV": -0.02, "rev-vdW-DF2_prefactor_over_the_top_at_300_°C_per_s": "2.8e+12", "log10_rate_constant_per_s": {"rev-vdW-DF2": [4.6, 6.0, 6.9], "r²SCAN+rVV10": [3.0, 4.7, 5.8], "optB88-vdW": [4.7, 6.1, 7.1], "RPBE": [2.5, 4.3, 5.5], "range": [2.2, 1.8, 1.6], "range_without_RPBE": [1.7, 1.4, 1.3]}}, "backward": {"rev-vdW-DF2_zero_point_change_to_the_top_eV": 0.0, "rev-vdW-DF2_prefactor_over_the_top_at_300_°C_per_s": "2.9e+12", "log10_rate_constant_per_s": {"rev-vdW-DF2": [7.9, 8.7, 9.3], "r²SCAN+rVV10": [7.4, 8.3, 8.9], "optB88-vdW": [8.4, 9.1, 9.6], "RPBE": [8.3, 9.0, 9.6], "range": [1.0, 0.8, 0.7], "range_without_RPBE": [1.0, 0.8, 0.7]}}}, "in_rev-vdW-DF2": {"apart": {"Ti(cyclo[CCHCHCHCH])*": "Ti to 3 Si and 4 Ti; C to 1 Si and 2 Ti; C to 1 Ti", "Ti*": "Ti to 3 Si and 4 Ti", "cyclo[CCHCHCHCH]*": "C to 3 Ti; C to 2 Ti (×2); C to 1 Ti (×2)"}, "along_the_path": {"before": {"eV_against_the_top_on_the_structures_mesh": -0.53, "parting_Ti1–C2_Å": 2.39, "bonded": "Ti to 3 Si and 3 Ti; C to 1 Si and 2 Ti; C to 2 Ti; C to 1 Ti (×3)"}, "top": {"eV_against_the_top_on_the_structures_mesh": 0.0, "parting_Ti1–C2_Å": 3.96, "bonded": "Ti to 3 Si and 4 Ti; C to 3 Ti; C to 2 Ti; H to 1 Ti; C to 1 Ti (×3)"}, "after": {"eV_against_the_top_on_the_structures_mesh": -0.06, "parting_Ti1–C2_Å": 4.3, "bonded": "Ti to 3 Si and 4 Ti; C to 3 Ti; C to 2 Ti (×2); C to 1 Ti (×2)"}}, "at_the_top": {"bonds_to_the_slab_Å": {"Ti1–Ti(s)": [2.47, 3.12, 3.16, 3.18], "Ti1–Si(s)": [2.54, 2.58, 2.65], "C2–Ti(s)": [2.23, 2.28, 2.65], "C3–Ti(s)": [2.35, 2.35], "H4–Ti(s)": [2.09], "C5–Ti(s)": [2.43], "C7–Ti(s)": [2.42], "C9–Ti(s)": [2.32]}, "own_bonds_Å": {"C2–C3": 1.45, "C3–C5": 1.44, "C5–C7": 1.41, "C2–C9": 1.46, "C7–C9": 1.42}, "bader_charge_e": "not given, as its basins were doubtful", "work_function_eV": {"clean": 4.54, "with_it": 4.0}, "d_band_centre_of_the_bonded_atoms_when_clean_eV": 0.99, "moment_of_the_cell_μB": {"clean": 2.07, "with_it": 4.58}, "largest_move_of_a_slab_atom_Å": 0.37, "wavenumbers_cm-1": "38 127 156 169 178 226 251 291 325 560 600 712 771 776 812 830 853 978 1024 1055 1096 1114 1252 1298 1353 1409 2780 3056 3127 3141", "structure_Å": "Ti1 0.00 0.00 1.18; C2 -3.95 0.02 1.47; C3 -5.33 -0.31 1.72; H4 -6.20 0.38 1.72; C5 -5.46 -1.61 2.32; H6 -6.39 -2.10 2.60; C7 -4.16 -2.11 2.54; H8 -3.89 -3.06 3.00; C9 -3.24 -1.12 2.07; H10 -2.18 -1.18 2.27; Ti(s) 0.02 0.08 -1.29; Ti(s) 2.16 1.88 -0.21; Ti(s) 0.55 -2.76 -0.18; Ti(s) -2.71 0.97 -0.13; Si(s) 2.15 -0.78 0.06; Si(s) -1.73 -1.48 -0.19; Si(s) -0.37 2.30 0.08; Ti(s) -4.38 -1.79 0.15; Ti(s) -5.76 0.88 -0.25"}}, "doubts": ["Some of these results are doubtful; see the notes after them."], "notes_on_the_results": {"doubts": ["Ti(cyclo[CCHCHCHCH])* has no spin in r²SCAN+rVV10, which would make the slab a stronger magnet. Its energy includes rev-vdW-DF2's change with spin less the clean slab's, of -0.02 eV.", "Ti(cyclo[CCHCHCHCH])* had the program's warning on its electronic state: unconfirmed state.", "Ti* has no spin in r²SCAN+rVV10, which would make the slab a stronger magnet. Its energy includes rev-vdW-DF2's change with spin less the clean slab's, of -0.09 eV.", "cyclo[CCHCHCHCH]* has no spin in r²SCAN+rVV10, which would make the slab a stronger magnet. Its energy includes rev-vdW-DF2's change with spin less the clean slab's, of -0.02 eV.", "cyclo[CCHCHCHCH]* had the program's warning on its electronic state: unconfirmed state.", "On a rigid slab the saddle has no imaginary mode, so its lowest one is left out of the rates.", "The top has no spin in r²SCAN+rVV10, which would make the slab a stronger magnet. Its energy includes rev-vdW-DF2's change with spin less the clean slab's, of -0.09 eV."]}, "run_times": ["a search for a fragment's poses with the learned potential PET-MAD (100 atoms): 1,231 s on 16 vCPUs (Intel Xeon).", "a search for a step's saddles with the learned potential PET-MAD (100 atoms): 1,765 s on 16 vCPUs (Intel Xeon).", "rev-vdW-DF2 search for a saddle and its ends in our DFT code, with the learned potential PET-MAD choosing the steps, 2 runs (100 atoms): 1,631 to 3,977 s each on 16 vCPUs (AMD EPYC, Intel Xeon).", "rev-vdW-DF2 relaxation of a slab in our DFT code (90 atoms): 360 s on 16 vCPUs (AMD EPYC).", "rev-vdW-DF2 single point on a slab in our DFT code, with a search for lower electronic states, 5 runs (90 to 100 atoms): 38 to 9,352 s each on 16 vCPUs (AMD EPYC, Intel Xeon).", "r²SCAN+rVV10 single point on a slab in our DFT code, with a search for lower electronic states, 2 runs (90 to 100 atoms): 334 to 760 s each on 16 vCPUs (Intel Xeon).", "optB88-vdW single point on a slab in our DFT code, with a search for lower electronic states, 2 runs (90 to 100 atoms): 889 to 1,611 s each on 16 vCPUs (AMD EPYC, Intel Xeon).", "RPBE single point on a slab in our DFT code, with a search for lower electronic states, 2 runs (90 to 100 atoms): 1,175 to 1,598 s each on 16 vCPUs (AMD EPYC, Intel Xeon).", "searches for saddles and their ends with a learned potential, and not DFT (100 atoms): 28 s on one shared H100.", "rev-vdW-DF2 force constants of an adsorbate by finite differences in our DFT code, 2 runs (100 atoms): 1,218 to 1,422 s each on 16 vCPUs (AMD EPYC)."]}